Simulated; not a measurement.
{"formula": "Ga(NH3)F3", "space_group": "Aem2", "property": "Bader charges", "method": {"name": "r²SCAN+rVV10, with Bader's analysis of the density", "program": "our DFT code", "known_error": "In our tests on over 100 crystals, our DFT code's and VASP's mean charges of an element differed by 0.01 e in the median, and by about 0.3 e at most, in perchlorates, where our DFT code's match a calculation with all the electrons."}, "notes": ["A Bader charge is not an oxidation state: in a salt it's usually smaller, and in an alloy it also counts how the atoms share the space.", "Our own script averages the atoms' charges, and gives any maximum of the density on a bond between two like atoms of a non-metal or metalloid to those atoms.", "The remaining notes are on the crystal's structure and ground state.", "The gap in r²SCAN+rVV10 is typically 20 to 30% too narrow, by our tests."], "structure": {"cell": {"a": 5.416, "b": 5.428, "c": 9.566}, "sites": [["Ga", "4c", 0.2514, 0.25, 0], ["N", "4c", 0.2022, 0.25, 0.2038], ["H", "4c", 0.0198, 0.25, 0.2319], ["H", "8d", 0.2813, 0.0981, 0.2481], ["F", "4a", 0, 0, 0.4765], ["F", "4b", 0.5, 0, 0.0175], ["F", "4c", 0.2951, 0.25, 0.8087]], "relaxed_in": "r²SCAN+rVV10", "starting_structure": "a measured one from the Crystallography Open Database"}, "values": {"mean_charges_e": {"Ga": 2.15, "N": -1.23, "H": 0.47, "F": -0.78}, "mean_basin_volumes_Å3": {"Ga": 6.7, "N": 13.7, "H": 2.7, "F": 14.0}}, "ground_state": {"method": "r²SCAN+rVV10", "program": "our DFT code", "energy_above_hull_meV_per_atom": 0, "magnetic_order": "none"}, "run_times": {"this_property": ["Our DFT code, r²SCAN+rVV10 single point with Bader charges (16 atoms, 256 k-points): 17 s on 4 vCPUs (AMD EPYC)."]}}